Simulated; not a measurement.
{"formula": "Ta2Ru3Zn", "space_group": "P4/mmm", "property": "plasma frequency and Fermi velocity", "method": {"name": "r²SCAN", "program": "The DFT code and BoltzTraP2 26.3.1", "known_error": "In our tests on 28 metals, its plasma frequencies missed the measured ones by 13% in the median and were mostly too high, most of all in the magnets Fe and FeSn, at 1.7 and 2.6 times the measured."}, "notes": ["BoltzTraP2 interpolated the bands from 3641 irreducible k-points. The sums over the Fermi surface are at 300 K, without spin–orbit coupling. The plasma frequency is Drude's, unscreened. All electrons are taken to have one mean free path λ, which isn't calculated. Correlations that make electrons heavier are left out."], "structure": {"cell": {"a": 3.148, "c": 9.09}, "sites": [["Ta", "2g", 0, 0, 0.1808], ["Ru", "1c", 0.5, 0.5, 0], ["Ru", "2h", 0.5, 0.5, 0.3337], ["Zn", "1b", 0, 0, 0.5]], "relaxed_in": "r²SCAN", "starting_structure": "a calculated one from the Alexandria database"}, "values": {"plasma_frequency_eV": 2.68, "rms_fermi_velocity_1e5_m_per_s": 3.83, "resistivity_times_mean_free_path_1e-16_ohm_m2": 32.1, "lowest_plasma_frequency_eV": 0.72, "highest_plasma_frequency_eV": 3.24, "resistivity_times_mean_free_path_along_best_axis_1e-16_ohm_m2": 22.5, "resistivity_times_mean_free_path_along_worst_axis_1e-16_ohm_m2": 208}, "ground_state": {"method": "r²SCAN", "program": "dft", "energy_above_hull_meV_per_atom": 0, "magnetic_order": "none"}, "notes_on_the_results": {"notes": ["The plasma frequency is 3.24 eV in the ab plane and 0.72 along c, with a root mean square of 2.68. On their own k-mesh, these sums have 0.28 states per eV and atom at the Fermi level.", "The resistivity times λ is 22.5 × 10⁻¹⁶ Ω m² in the ab plane and 208 along c, with a harmonic mean of 32.1."]}, "run_times": {"this_property": ["r²SCAN single point with band energies, 6 runs (6 atoms, 486 k-points): from 10 s (bands at 98 k-points) to 22 s (bands at 320 k-points) on 4 vCPUs (AMD EPYC), summing to 1.7 min.", "r²SCAN single point with band energies, 4 runs (6 atoms, 486 k-points): from 10 s (bands at 528 k-points) to 15 s (bands at 1,820 k-points) on 16 vCPUs (AMD EPYC), summing to 50 s.", "BoltzTraP2, band interpolation and Boltzmann transport, 4 runs (6 atoms, 7 bands): from 7 s (216 irreducible k-points) to 17 s (1,320 irreducible k-points) on 4 vCPUs (AMD EPYC), summing to 42 s.", "BoltzTraP2, band interpolation and Boltzmann transport (6 atoms, 7 bands, 3,641 irreducible k-points): 73 s on 32 vCPUs (AMD EPYC).", "Together these used 62 vCPU-minutes."]}}